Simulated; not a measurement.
{"formula": "Tl3SbO7", "space_group": "Cmcm", "property": "electric field gradients and quadrupole couplings", "method": {"name": "r²SCAN", "program": "dft", "known_error": "In our tests on 74 crystals, 83 quadrupole couplings of various elements lay typically 10% from the measured ones, and within 25% four times in five, though small ones can be far off."}, "notes": ["The gradients are for atoms at rest. Vzz is the tensor's principal value of largest size. A coupling is the size of eQVzz/h, for the isotope's tabulated quadrupole moment Q (Stone, IAEA, INDC(NDS)-0833, 2021). A site's number counts its element's sites in the structure's order.", "Spin–orbit coupling is left out, which can move the gradients at and beside Tl and Sb. In our tests it moved some heavy elements' by next to nothing, and Bi's in Bi₂Se₃ by over half.", "We haven't compared a gradient at Tl1 and Tl2 with measurement, so the known error doesn't cover it."], "caution": "Some of these results are doubtful; see the notes after them.", "values": {"sites": {"Tl1": {"Vzz_1e21_V_per_m2": 20.1, "asymmetry": 0.79}, "Tl2": {"Vzz_1e21_V_per_m2": 19.1, "asymmetry": 0.6}, "Sb": {"Vzz_1e21_V_per_m2": 6.2, "asymmetry": 0.39, "Vzz_axis": "at 27° to its shortest bond (to O)", "isotope": "121Sb", "quadrupole_coupling_size_MHz": 81.3, "highest_NQR_line_MHz": 23.7}, "O1": {"Vzz_1e21_V_per_m2": 2.62, "asymmetry": 0.07, "isotope": "17O", "quadrupole_coupling_size_MHz": 1.62, "highest_NQR_line_MHz": 0.486}, "O2": {"Vzz_1e21_V_per_m2": 9.15, "asymmetry": 0.63, "isotope": "17O", "quadrupole_coupling_size_MHz": 5.66, "highest_NQR_line_MHz": 1.59}, "O3": {"Vzz_1e21_V_per_m2": -1.01, "asymmetry": 0.56, "isotope": "17O", "quadrupole_coupling_size_MHz": 0.628, "highest_NQR_line_MHz": 0.179}, "O4": {"Vzz_1e21_V_per_m2": 5.68, "asymmetry": 0.84, "isotope": "17O", "quadrupole_coupling_size_MHz": 3.52, "highest_NQR_line_MHz": 0.954}}}, "structure": {"cell": {"a": 7.396, "b": 10.563, "c": 7.477}, "sites": [["Tl", "4a", 0, 0, 0], ["Tl", "8g", 0.2393, 0.2635, 0.25], ["Sb", "4b", 0, 0.5, 0], ["O", "4c", 0, 0.1398, 0.25], ["O", "4c", 0, 0.4477, 0.25], ["O", "4c", 0, 0.874, 0.25], ["O", "16h", 0.1965, 0.3737, 0.523]], "relaxed_in": "r²SCAN", "starting_structure": "a calculated one from the Alexandria database"}, "ground_state": {"method": "r²SCAN", "program": "dft", "energy_above_hull_meV_per_atom": 5, "magnetic_order": "none"}, "notes_on_the_results": {"notes": ["By Löwdin's projections, Sb's p orbital along the axis of Vzz holds 0.58 electrons, and the two across it 0.59 each on average. These counts move charge from anions to cations, so they compare only between sites with like neighbours, and to about 0.03 electron. In our tests an imbalance of under 0.2 electron followed the gradient poorly.", "At Tl1, Tl2, O1, O2, O3 and O4, a coarser mesh of k-points may change the gradient by up to a quarter, or by 0.04 × 10²¹ V/m² where it is small.", "Where the asymmetry is near 1, Vzz's sign and axis say little.", "The remaining notes are on the crystal's structure and ground state.", "The ground state's bands, in r²SCAN, touch or overlap only slightly, and that functional can close a real gap."]}, "run_times": {"this_property": ["r²SCAN single point with electric field gradients, 2 runs (22 atoms): 15 s (300 k-points) and 45 s (700 k-points) on 16 vCPUs (Intel Xeon).", "r²SCAN single point (22 atoms, 300 k-points): 27 s on 16 vCPUs (Intel Xeon).", "Together these used 23 vCPU-minutes."]}}